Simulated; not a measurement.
{"formula": "V5Cr4Fe", "space_group": "P4/mmm", "property": "orbital make-up of the electronic states", "method": {"name": "r²SCAN, with Löwdin's projections of the states", "program": "our DFT code", "known_error": "In our tests on 61 crystals, our DFT code and VASP agreed within 0.05 eV on a centre and 1 point on a share nine times in ten, but another choice of orbitals often changes a share by 10 to 60% of itself, and typically moves a centre by 0.1 eV, or by 0.3 for an early metal's d and 0.7 for a metal's p."}, "notes": ["Our DFT code projects the states on free atoms' orbitals, made orthogonal by Löwdin's method, and our own script averages over energy, so counts and shares are approximate.", "A shell's centre is the mean energy of the middle 80% of its filled states, over all its element's atoms, and its marks are the means around their 10% and 90% points. Its count includes its share of the bonds, so a formally empty shell has one too.", "Energies are from the Fermi level, and states are counted down to −12 eV, or −17 for V 3d and Cr 3d. A shell may have gaps between its marks, so its centre is a mean and needn't be a level. Weight in a distant band can pull a mark far out, and the centre too.", "Densities of states are of both spins, and are converged to about 5%, except beside narrow peaks and in dips. Those at the Fermi level are averaged over about 0.1 eV, so beside a steep edge they take in its tail.", "The rest of the states lies in shells that aren't named, such as most elements' outer s, or in no orbital, as between the atoms. Most metals' empty p shells aren't projected on, so their neighbours' counts and shares take in part of that weight.", "The remaining notes are on the crystal's structure and ground state.", "r²SCAN puts the magnetic metals Cr, Fe and Co too low in energy beside many of their compounds, so one that has been made can seem unstable, most of all where that element is among its competing phases.", "r²SCAN can give a metal moments that are too large, or that the real one lacks, and can choose the wrong order."], "structure": {"cell": {"a": 2.947, "c": 14.618}, "sites": [["V", "1a", 0, 0, 0], ["V", "2g", 0, 0, 0.2003], ["V", "2g", 0, 0, 0.4005], ["Cr", "2h", 0.5, 0.5, 0.1007], ["Cr", "2h", 0.5, 0.5, 0.3024], ["Fe", "1d", 0.5, 0.5, 0.5]], "relaxed_in": "r²SCAN", "starting_structure": "a calculated one from the Open Quantum Materials Database"}, "values": {"filled_shells": {"V 3d": {"electrons_per_atom": 3.9, "centre_eV": -1.7, "lower_mark_eV": -3.4, "upper_mark_eV": -0.4}, "Cr 3d": {"electrons_per_atom": 5.2, "centre_eV": -1.64, "lower_mark_eV": -3.2, "upper_mark_eV": -0.5}, "Fe 3d": {"electrons_per_atom": 6.8, "centre_eV": -2.75, "lower_mark_eV": -4.1, "upper_mark_eV": -1.0}}, "states_at_the_fermi_level_per_eV_per_atom": 0.71, "mean_states_per_eV_per_atom_in_ranges_from_the_fermi_level": {"−1.5 to 0 eV": 1.51, "−0.3 to 0 eV": 0.94, "0 to 0.3 eV": 0.55, "0 to 1.5 eV": 0.6}, "shares_at_the_fermi_level_percent": {"V 3d": 51, "Cr 3d": 28, "Fe 3d": 3, "the rest": 17}, "states_at_the_fermi_level_per_eV_per_atom_of_its_element": {"V 3d": 0.72, "Cr 3d": 0.5, "Fe 3d": 0.23}}, "ground_state": {"method": "r²SCAN", "program": "our DFT code", "energy_above_hull_meV_per_atom": 14, "magnetic_order": "ferrimagnetic"}, "notes_on_the_results": {"notes": ["Within 1.5 eV of the Fermi level the density of states, per eV and atom and averaged over about 0.1 eV, is highest (1.95) at −0.90 eV. It stays above half of that from −2.23 to −0.18 eV, which reaches beyond those 1.5 eV. Within 1.5 eV of the Fermi level it is lowest (0.47) at +0.50 eV."]}, "run_times": {"this_property": ["Our DFT code, r²SCAN single point with density of states (10 atoms, 432 k-points, 2,420-point k-mesh for the density of states, spin-polarised): 52 s on 16 vCPUs (AMD EPYC)."]}}